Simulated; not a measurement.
{"formula": "Rh5Ir4Zn", "space_group": "P4/mmm", "property": "electric field gradients and quadrupole couplings", "method": {"name": "r²SCAN", "program": "dft", "known_error": "In our tests on 74 crystals, 83 quadrupole couplings of various elements lay typically 10% from the measured ones, and within 25% four times in five, though small ones can be far off."}, "notes": ["Spin–orbit coupling is left out, which can move the gradients at and beside Ir. In our tests it moved some heavy elements' by next to nothing, and Bi's in Bi₂Se₃ by over half."], "caution": "Some of these results are doubtful; see the notes after them.", "values": {"sites": null}, "structure": {"cell": {"a": 2.707, "c": 18.915}, "sites": [["Rh", "1a", 0, 0, 0], ["Rh", "2g", 0, 0, 0.2022], ["Rh", "2g", 0, 0, 0.4016], ["Ir", "2h", 0.5, 0.5, 0.1008], ["Ir", "2h", 0.5, 0.5, 0.3035], ["Zn", "1d", 0.5, 0.5, 0.5]], "relaxed_in": "r²SCAN", "starting_structure": "a calculated one from the Alexandria database"}, "ground_state": {"method": "r²SCAN", "program": "dft", "energy_above_hull_meV_per_atom": 31, "magnetic_order": "none"}, "notes_on_the_results": {"notes": ["The gradients are for atoms at rest. Vzz is the tensor's principal value of largest size, in 10²¹ V/m², and η its asymmetry. C_Q is the size of eQVzz/h, for ¹⁹¹Ir, which has spin 3/2 and Q = +816 mb (Stone, IAEA, INDC(NDS)-0833, 2021). A site's number counts its element's sites in the structure's order. None is given as a value, since a gradient at Ir didn't settle.", "At Ir1, Vzz = +2.30 along c and η = 0, so ¹⁹¹Ir has C_Q = 45.5 MHz and its NQR line at 22.7 MHz.", "The gradient at Ir2 didn't settle, since its Vzz of about −0.58 changes by 0.25 on a coarser mesh of k-points.", "By Löwdin's projections, Ir1's d orbitals hold 7.85 electrons, and dxy + dx²−y² − (dxz + dyz)/2 − dz² is −0.03, with z along the axis of Vzz. These counts move charge from anions to cations, so they compare only between sites with like neighbours, and to about 0.03 electron. A positive imbalance makes Vzz more positive, but uneven p orbitals, which aren't counted, often outweigh it.", "Vzz at other sites: Rh1 −0.45, Rh2 −0.57, Rh3 +1.37, Zn −2.80.", "At another element's site that isn't called unsure, a coarser mesh of k-points may change the gradient by up to a quarter, or by 0.04 × 10²¹ V/m² where it is small."]}, "run_times": {"this_property": ["r²SCAN single point with electric field gradients (10 atoms, 2,646 k-points, 800 eV cutoff): 51 s on 16 vCPUs (AMD EPYC).", "r²SCAN single point with electric field gradients (10 atoms, 1,352 k-points, 800 eV cutoff): 4.1 min on 4 vCPUs (Intel Xeon).", "r²SCAN single point (10 atoms, 676 k-points): 61 s on 4 vCPUs (Intel Xeon).", "Together these used 34 vCPU-minutes."]}}